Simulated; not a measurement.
{"material": "amorphous SiO₂/largely crystalline HfO₂ with an oxide layer of 75% Ta and 25% Lu", "family": "dipole layers between amorphous silica and largely crystalline hafnia", "design": {"dopant": "Lu", "codopant": "Ta", "share": 75}, "added_cations_1e14_per_cm2": {"Lu": 1.81, "Ta": 5.44}, "method": "Learned potentials made this structure. NEP89 quenched the two films, and PET-MAD relaxed them, and then, with every mass set to 25 u, melted the middle of the stack at 5000 K, held it at 3200 K for 4.5 ps, cooled it to 1400 K in 9 ps and then to 100 K, and relaxed it. r²SCAN at 500 eV (PAW, Γ point, dipole correction) then relaxed it for up to 12 steps, towards 0.12 eV/Å. Atoms tagged 0 stayed where the potentials put them, and those tagged 2 moved as one body. The undoped stacks' and crystalline oxides' values were calculated beforehand in the DFT code, with the same PAW files. A threshold shift is the vacuum step of a blank, which is the same stack with a layer of HfO₂, less this stack's.", "check_against_measurements": "This method missed its check: for six elements, differences between mean shifts were 0.32 V off, where 0.25 was allowed and predicting no change gives 0.44. That supports a large change's direction, and not its size. The other quantities are unchecked. No measured shift was compared for Lu.", "limits": "There is no silicon channel, gate metal or fixed charge, and the layer was put at the interface by hand. The potentials have no explicit long-range electrostatics. PET-MAD's energies favour large dipoles more than r²SCAN's do, so it probably exaggerates differences between layers. The slab's free faces can set its gap. The melt's height is fixed by an assumed volume for each oxide, which the added thickness mostly repeats.", "note": "This is one small glass. Its step scatters from glass to glass by 0.6 to 1.2 V, depending on the layer, so only the mean of many is a prediction. A state's shares are as the DFT code divides it among the atoms, and another division would give other shares.", "zero_of_the_shifts": "The blank only adds HfO₂ to HfO₂, which should shift nothing, yet its vacuum step lies 0.26 ± 0.05 V from that of the stack with no layer, for an unknown cause. So the zero of these shifts is unsure by about that much, and those from the blank were mostly more negative than the measured ones.", "threshold_shift_of_all_cells_V": {"mean": 0.035, "standard_error": 0.078, "cells": 127, "mean_from_the_stack_with_no_layer": 0.296}, "r2SCAN": {"vacuum_step_hafnia_less_silica_eV": -1.79, "slab_gap_eV": 3.698, "highest_filled_state_shares": {"O": 0.92, "Si": 0.03, "Hf": 0.0, "Ta": 0.01, "Lu": 0.04}, "lowest_empty_state_shares": {"O": 0.36, "Si": 0.0, "Hf": 0.19, "Ta": 0.44, "Lu": 0.01}, "threshold_shift_V": 0.164, "largest_force_left_eV_per_angstrom": 0.117, "dopants": {"Lu": {"effective_coordination_number": 5.27, "oxygen_bond_angstrom": 2.185, "share_of_its_oxygens_on_Si": 0.36, "share_of_its_oxygens_on_Hf": 0.55}, "Ta": {"effective_coordination_number": 5.13, "oxygen_bond_angstrom": 1.939, "share_of_its_oxygens_on_Si": 0.36, "share_of_its_oxygens_on_Hf": 0.57}}, "Si_O_Si_bridges": 40, "oxygens_on_one_Si": 16, "O_O_bonds": 0}, "structure_from_the_learned_potentials": {"cell_angstrom": [10.5, 10.5, 30.0], "elements": "O Si O O O O O O O O O O O Si Si Si O O Si Si O O O O Si Si O Si Si O Si O Si O O O O Si O Si Si O O O Si O O O O O Si O O O O O O O Si O Si O Si O O Si Si Si Si O O O O Hf O O O Hf O O O Hf O O Hf O O Hf Hf O O Hf O O O O Hf O O O O Hf Hf O Hf O Hf Hf O Hf O O O Hf O O Hf O O Hf O O O Hf Hf O Hf O O O O Hf Hf O O Hf O O O O O Hf O O O Ta O Lu O Ta O Ta O O O Ta O O O O Ta O Ta O O O O O Lu O", "tags": "10011000111011110011001000001110011011000111110101101001111000011100110012112122211122112221111112212122222121121222112122112111221221122111222111111111111111111111111111", "positions_angstrom": [[1.104, 0.055, 15.677], [8.002, 7.991, 6.375], [7.133, 3.147, 7.746], [7.778, 6.706, 9.88], [3.05, 4.682, 11.017], [8.863, 3.274, 5.838], [6.727, 7.056, 5.988], [1.797, 2.548, 8.825], [4.098, 6.156, 12.875], [5.938, 0.605, 13.019], [0.644, 4.445, 9.835], [3.029, 1.208, 6.911], [9.454, 6.012, 12.545], [4.758, 7.373, 13.725], [5.276, 3.117, 16.642], [4.497, 9.395, 16.005], [7.755, 9.486, 5.714], [6.931, 1.698, 5.489], [6.143, 9.611, 12.32], [0.296, 6.83, 12.264], [6.109, 5.636, 8.121], [7.339, 0.576, 7.85], [8.908, 0.333, 11.691], [2.779, 5.827, 8.727], [5.842, 5.8, 6.534], [6.678, 1.872, 8.616], [9.803, 2.257, 8.294], [6.895, 0.259, 6.291], [4.595, 9.104, 9.91], [4.723, 3.515, 12.622], [4.43, 4.927, 11.828], [10.271, 7.116, 8.506], [10.006, 3.238, 6.976], [2.116, 9.551, 13.284], [4.868, 8.687, 12.824], [5.298, 10.439, 6.293], [1.251, 6.601, 10.968], [8.58, 1.853, 11.192], [10.113, 4.796, 7.421], [2.876, 5.554, 7.127], [8.895, 7.682, 9.165], [7.366, 1.952, 10.095], [8.205, 2.875, 12.4], [6.083, 6.75, 14.399], [10.031, 9.713, 11.284], [10.079, 2.345, 10.765], [8.03, 8.326, 7.96], [5.81, 9.848, 10.717], [1.516, 6.285, 6.542], [3.126, 5.476, 15.64], [2.456, 10.206, 11.835], [4.183, 9.732, 8.459], [7.403, 8.746, 12.735], [0.881, 2.665, 6.326], [4.234, 6.1, 6.404], [9.406, 8.924, 10.039], [4.179, 0.279, 15.196], [3.231, 9.22, 10.788], [1.934, 5.404, 10.091], [3.01, 3.944, 6.934], [10.464, 6.344, 7.082], [6.355, 4.455, 5.719], [4.367, 0.51, 7.497], [0.979, 10.457, 11.123], [3.37, 1.001, 12.217], [6.184, 6.332, 9.61], [2.219, 2.569, 7.245], [7.271, 3.165, 6.133], [0.338, 2.885, 9.473], [5.157, 7.596, 9.647], [9.401, 7.14, 6.076], [5.075, 1.674, 8.399], [7.247, 4.93, 20.194], [9.244, 9.974, 24.083], [3.714, 7.12, 20.714], [2.018, 9.585, 20.192], [5.744, 8.511, 22.689], [5.812, 6.574, 20.229], [2.244, 0.734, 22.503], [2.245, 3.259, 22.691], [7.495, 0.768, 24.458], [5.833, 6.63, 16.516], [7.551, 7.36, 20.952], [0.44, 7.049, 20.882], [7.493, 7.392, 22.979], [3.993, 6.019, 24.45], [7.761, 7.358, 16.262], [7.796, 8.637, 17.806], [2.245, 9.976, 24.084], [3.995, 8.827, 24.51], [9.242, 0.728, 22.5], [3.572, 8.768, 19.093], [5.867, 9.046, 16.768], [10.371, 8.473, 12.307], [3.365, 9.756, 17.153], [1.055, 2.486, 16.411], [9.916, 1.07, 16.414], [3.995, 0.768, 24.454], [2.245, 8.509, 22.692], [2.21, 3.315, 19.814], [5.745, 5.985, 22.498], [0.792, 3.549, 18.398], [3.994, 2.144, 22.984], [9.244, 3.254, 22.694], [5.744, 4.728, 24.08], [7.491, 3.578, 24.509], [3.993, 7.395, 22.981], [8.96, 5.952, 20.314], [7.493, 8.826, 24.506], [2.743, 5.196, 20.538], [7.346, 1.877, 20.82], [0.496, 3.575, 24.509], [9.923, 9.903, 19.974], [5.745, 9.977, 24.083], [9.246, 8.506, 22.691], [0.492, 6.016, 24.459], [9.15, 1.169, 20.07], [0.444, 1.79, 20.826], [9.248, 5.978, 22.498], [2.45, 1.229, 20.237], [2.239, 5.983, 22.5], [3.995, 3.578, 24.509], [1.949, 1.174, 18.254], [1.91, 3.924, 15.183], [0.494, 7.389, 22.984], [8.988, 9.992, 17.048], [5.891, 0.057, 20.434], [4.01, 7.08, 17.714], [0.495, 8.825, 24.511], [7.494, 6.019, 24.45], [4.219, 2.074, 20.922], [2.244, 4.727, 24.082], [7.493, 2.141, 22.984], [1.929, 5.572, 18.829], [4.587, 4.865, 20.037], [0.495, 2.14, 22.983], [5.744, 3.261, 22.689], [9.333, 7.519, 18.864], [7.473, 10.295, 19.307], [1.414, 7.71, 16.017], [5.747, 0.735, 22.502], [9.244, 4.726, 24.083], [0.492, 0.766, 24.455], [6.578, 6.908, 18.416], [5.598, 4.712, 16.677], [2.264, 6.412, 17.048], [1.18, 6.901, 13.635], [5.932, 3.268, 19.853], [5.655, 5.327, 10.806], [0.446, 8.432, 19.626], [4.193, 0.199, 19.419], [9.113, 3.7, 13.871], [9.046, 2.24, 15.084], [1.721, 8.005, 18.338], [3.648, 2.763, 16.888], [0.905, 8.64, 14.462], [9.626, 8.775, 14.69], [0.483, 4.006, 13.854], [2.838, 2.223, 14.562], [5.521, 2.559, 15.116], [4.569, 1.836, 13.56], [5.44, 8.666, 19.991], [2.633, 1.088, 16.437], [4.105, 8.023, 15.147], [6.017, 2.487, 17.931], [9.969, 4.469, 19.495], [0.943, 4.895, 16.771], [8.214, 5.004, 14.668], [8.202, 7.245, 14.024], [9.72, 1.995, 18.272]]}, "structure_after_r2SCAN": {"cell_angstrom": [10.5, 10.5, 30.0], "elements": "O Si O O O O O O O O O O O Si Si Si O O Si Si O O O O Si Si O Si Si O Si O Si O O O O Si O Si Si O O O Si O O O O O Si O O O O O O O Si O Si O Si O O Si Si Si Si O O O O Hf O O O Hf O O O Hf O O Hf O O Hf Hf O O Hf O O O O Hf O O O O Hf Hf O Hf O Hf Hf O Hf O O O Hf O O Hf O O Hf O O O Hf Hf O Hf O O O O Hf Hf O O Hf O O O O O Hf O O O Ta O Lu O Ta O Ta O O O Ta O O O O Ta O Ta O O O O O Lu O", "tags": "10011000111011110011001000001110011011000111110101101001111000011100110012112122211122112221111112212122222121121222112122112111221221122111222111111111111111111111111111", "positions_angstrom": [[1.172, -0.061, 15.601], [8.002, 7.991, 6.375], [7.133, 3.147, 7.746], [7.787, 6.701, 9.882], [3.078, 4.594, 10.968], [8.863, 3.274, 5.838], [6.727, 7.056, 5.988], [1.797, 2.548, 8.825], [4.146, 6.077, 12.791], [6.039, 0.526, 12.943], [0.644, 4.433, 9.843], [3.029, 1.208, 6.911], [9.516, 5.945, 12.472], [4.824, 7.278, 13.636], [5.403, 2.975, 16.568], [4.57, 9.265, 15.918], [7.755, 9.486, 5.714], [6.931, 1.698, 5.489], [6.22, 9.534, 12.241], [0.352, 6.784, 12.215], [6.109, 5.636, 8.121], [7.339, 0.576, 7.85], [8.948, 0.314, 11.697], [2.779, 5.827, 8.727], [5.842, 5.8, 6.534], [6.678, 1.872, 8.616], [9.803, 2.257, 8.294], [6.895, 0.259, 6.291], [4.614, 9.068, 9.882], [4.78, 3.439, 12.554], [4.468, 4.845, 11.758], [10.271, 7.116, 8.506], [10.006, 3.238, 6.976], [2.189, 9.477, 13.251], [4.966, 8.592, 12.743], [5.298, 10.439, 6.293], [1.32, 6.58, 10.934], [8.588, 1.822, 11.181], [10.113, 4.796, 7.421], [2.876, 5.554, 7.127], [8.895, 7.682, 9.165], [7.372, 1.927, 10.092], [8.185, 2.844, 12.378], [6.151, 6.65, 14.305], [10.063, 9.686, 11.273], [10.085, 2.326, 10.763], [8.03, 8.326, 7.96], [5.852, 9.807, 10.655], [1.516, 6.285, 6.542], [3.228, 5.314, 15.447], [2.498, 10.15, 11.809], [4.183, 9.732, 8.459], [7.498, 8.683, 12.63], [0.881, 2.665, 6.326], [4.234, 6.1, 6.404], [9.416, 8.937, 10.016], [4.29, 0.163, 15.113], [3.256, 9.158, 10.766], [1.961, 5.36, 10.075], [3.01, 3.944, 6.934], [10.464, 6.344, 7.082], [6.355, 4.455, 5.719], [4.367, 0.51, 7.497], [1.014, 10.432, 11.124], [3.44, 0.929, 12.164], [6.201, 6.313, 9.601], [2.219, 2.569, 7.245], [7.271, 3.165, 6.133], [0.337, 2.876, 9.47], [5.153, 7.554, 9.638], [9.401, 7.14, 6.076], [5.075, 1.674, 8.399], [7.494, 4.75, 20.003], [9.482, 9.709, 23.97], [3.923, 6.909, 20.585], [2.185, 9.389, 20.042], [5.982, 8.245, 22.577], [6.031, 6.404, 20.127], [2.482, 0.468, 22.39], [2.483, 2.993, 22.579], [7.732, 0.502, 24.346], [5.962, 6.493, 16.425], [7.781, 7.142, 20.842], [0.655, 6.844, 20.768], [7.731, 7.127, 22.867], [4.23, 5.753, 24.338], [7.857, 7.299, 16.148], [7.948, 8.512, 17.725], [2.482, 9.71, 23.972], [4.233, 8.561, 24.398], [9.48, 0.462, 22.388], [3.75, 8.553, 18.955], [5.918, 8.904, 16.715], [10.421, 8.419, 12.258], [3.394, 9.601, 17.026], [1.187, 2.352, 16.28], [9.994, 0.988, 16.304], [4.232, 0.503, 24.342], [2.482, 8.243, 22.58], [2.458, 3.095, 19.78], [5.983, 5.719, 22.385], [1.074, 3.324, 18.289], [4.232, 1.878, 22.871], [9.482, 2.988, 22.582], [5.982, 4.462, 23.967], [7.729, 3.312, 24.397], [4.23, 7.129, 22.869], [9.205, 5.735, 20.181], [7.731, 8.561, 24.394], [2.964, 4.985, 20.403], [7.58, 1.701, 20.725], [0.733, 3.31, 24.397], [10.077, 9.715, 19.762], [5.983, 9.711, 23.97], [9.484, 8.24, 22.579], [0.729, 5.751, 24.347], [9.358, 0.991, 19.932], [0.66, 1.545, 20.713], [9.485, 5.712, 22.386], [2.658, 1.01, 20.101], [2.476, 5.717, 22.388], [4.233, 3.312, 24.397], [2.038, 1.095, 18.158], [1.96, 3.805, 15.016], [0.732, 7.123, 22.872], [9.063, 9.914, 16.932], [6.006, -0.069, 20.287], [4.161, 6.92, 17.556], [0.733, 8.559, 24.398], [7.731, 5.754, 24.338], [4.516, 1.754, 20.79], [2.482, 4.461, 23.97], [7.731, 1.875, 22.872], [2.259, 5.26, 18.627], [4.827, 4.656, 19.998], [0.732, 1.875, 22.871], [5.982, 2.995, 22.576], [9.514, 7.319, 18.732], [7.603, 10.151, 19.187], [1.496, 7.575, 15.956], [5.985, 0.469, 22.39], [9.482, 4.46, 23.971], [0.73, 0.5, 24.342], [6.717, 6.775, 18.311], [5.689, 4.574, 16.605], [2.404, 6.227, 16.887], [1.242, 6.818, 13.576], [6.188, 3.087, 19.752], [5.695, 5.261, 10.757], [0.615, 8.228, 19.511], [4.332, -0.01, 19.198], [9.175, 3.676, 13.784], [9.16, 2.211, 14.99], [1.894, 7.713, 18.276], [3.804, 2.569, 16.862], [0.984, 8.554, 14.43], [9.71, 8.692, 14.645], [0.557, 3.908, 13.689], [2.949, 2.106, 14.501], [5.634, 2.443, 15.032], [4.675, 1.752, 13.476], [5.598, 8.516, 19.928], [2.747, 0.959, 16.318], [4.154, 7.919, 15.038], [6.217, 2.344, 17.815], [10.306, 4.292, 19.437], [1.061, 4.744, 16.645], [8.31, 4.963, 14.646], [8.275, 7.184, 13.95], [9.887, 1.874, 18.169]]}, "run_times": ["melt and quench of 2 cells with the learned potential PET-MAD, 64 runs (170 atoms): 3,289 to 6,056 s each on 4 vCPUs (AMD EPYC, Intel Xeon).", "r²SCAN relaxation, 127 runs (170 atoms): 133 to 1,243 s each on 16 vCPUs (AMD EPYC, Intel Xeon).", "HSE06 single point, 4 runs (170 atoms): 658 to 1,104 s each on 16 vCPUs (AMD EPYC, Intel Xeon)."]}